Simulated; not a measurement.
{"material": "amorphous Ge₃₀Te₅₀S₂₀", "nominal_atomic_percent": {"Ge": 30.0, "S": 20.0, "Te": 50.0}, "how_its_cells_were_made": "A learned potential (a NEP) cooled 6 melts of about 100 atoms (starting temperature 1200 K) at 0.7 K/ps, under 0.3 GPa, and another, PET-MAD, annealed them. VASP, in r²SCAN+rVV10 without spin, then relaxed each glass's atoms and volume at 0 K. The melts were cooled under a load, which was chosen to bring six trial glasses near their measured densities. So fast a quench leaves more disorder than a real glass has, and the composition may really crystallise or unmix.", "cell": "Number 1 of 6. One cell's values scatter about the glass's.", "atoms_in_the_cell": {"Ge": 30, "S": 20, "Te": 50}, "structure": {"method": "A learned potential's quench, last relaxed in r²SCAN+rVV10 by our DFT code.", "cubic_cell_side_angstrom": 14.773, "positions_angstrom": {"Ge": [[5.33, 7.16, 10.99], [7.14, 4.77, 9.3], [8.91, 5.16, 1.98], [11.12, 14.62, 10.62], [0.66, 9.44, 13.0], [5.53, 0.72, 14.5], [12.44, 7.47, 8.7], [1.13, 5.71, 4.92], [6.55, 2.02, 1.51], [14.02, 10.31, 1.82], [2.65, 13.76, 6.38], [14.46, 6.27, 1.35], [4.05, 0.77, 11.53], [8.36, 13.43, 7.97], [0.21, 4.18, 9.05], [3.07, 0.7, 14.72], [10.38, 5.16, 10.2], [1.96, 10.54, 4.62], [6.56, 13.22, 14.37], [13.62, 6.26, 11.98], [10.26, 13.46, 14.18], [9.63, 1.81, 8.06], [4.47, 1.62, 4.19], [1.24, 2.98, 1.99], [3.93, 4.09, 10.24], [4.22, 10.27, 14.07], [0.3, 2.47, 6.04], [2.2, 1.13, 3.34], [6.85, 7.88, 14.46], [12.51, 4.7, 1.24]], "S": [[5.67, 11.43, 0.6], [2.11, 3.59, 5.44], [5.61, 3.15, 9.11], [0.27, 2.09, 8.24], [11.03, 5.87, 2.44], [7.85, 0.69, 8.83], [10.38, 7.49, 9.53], [6.06, 6.69, 8.88], [3.35, 12.34, 4.8], [1.45, 5.23, 2.43], [5.81, 1.72, 12.53], [6.02, 0.47, 3.05], [14.11, 7.66, 10.26], [2.83, 14.2, 12.86], [2.25, 14.35, 1.66], [2.62, 2.42, 10.92], [8.26, 4.76, 11.17], [4.6, 8.05, 14.52], [4.74, 5.22, 12.0], [11.35, 1.8, 9.49]], "Te": [[7.39, 12.66, 11.95], [10.5, 1.0, 5.76], [10.42, 12.49, 9.24], [3.03, 9.02, 2.76], [3.08, 8.51, 10.79], [11.36, 10.14, 1.41], [12.81, 4.97, 7.8], [7.36, 8.5, 11.97], [1.65, 2.84, 14.22], [2.26, 12.95, 8.83], [2.28, 9.05, 6.74], [13.04, 3.87, 5.02], [10.74, 11.26, 3.82], [4.91, 14.1, 9.64], [4.54, 0.72, 6.61], [4.25, 10.87, 11.5], [13.37, 2.49, 2.43], [14.61, 11.65, 7.93], [4.95, 4.07, 1.69], [12.93, 13.71, 7.04], [8.79, 9.1, 7.14], [7.56, 6.88, 3.45], [12.76, 9.73, 13.24], [11.48, 3.8, 13.82], [12.84, 9.12, 6.69], [6.38, 11.66, 8.04], [1.8, 10.64, 0.44], [7.99, 9.02, 1.79], [13.55, 11.31, 10.9], [8.03, 5.54, 14.34], [5.39, 4.08, 4.38], [9.51, 11.24, 12.99], [9.0, 4.33, 7.51], [10.63, 7.95, 5.44], [3.56, 7.15, 5.16], [0.29, 14.7, 5.15], [9.78, 0.74, 12.63], [7.15, 10.74, 5.54], [2.39, 5.61, 8.77], [14.02, 8.0, 3.19], [12.65, 13.61, 0.48], [13.99, 3.74, 11.4], [13.5, 13.99, 11.55], [11.19, 6.46, 13.01], [8.52, 13.67, 1.32], [0.84, 6.75, 13.74], [11.7, 13.88, 3.02], [14.26, 11.32, 4.31], [8.99, 2.58, 2.23], [8.69, 13.62, 5.41]]}}, "density": {"method": "The volume that VASP's r²SCAN+rVV10 gave after the learned potential's quench.", "known_error": "It was about 4% under the measured density in 32 chalcogenide glasses and films.", "g_per_cm3": 4.74}, "thermal_conductivity": {"method": "Calculated by the harmonic theory of Allen and Feldman, in r²SCAN+rVV10 without spin, by our plane-wave PAW DFT code. That relaxed the cell's atoms again at its volume, to 0.003 eV/Å, and found its force constants by perturbation theory, at 300 eV and Γ. They were interpolated to 4×4×4 wavevectors, with the long-ranged forces of the Born charges. A mode's diffusivity sums its couplings to the others by the heat flux, and we gave that sum's delta function a Gaussian's standard deviation of 0.37 meV, which is four spacings of the lower half of the modes. The modes have Bose–Einstein statistics, and the structure is frozen at every temperature. Anharmonicity, the long free paths of sound waves, any electrons' heat and a film's interfaces are left out.", "known_error": "It usually reads low, and it failed its check on changes. For about 35 chalcogenide glasses and films at room temperature, it gave a median of about 0.75 of the measured value, and 0.6 to 1.15 for eight in ten. Most bulk selenides read about 0.7, as did Ge₂Sb₂Te₅, the best-measured film, while one laboratory's films and two Te-rich glasses mostly read high. It followed the changes among bulk Ge–Ga–Se glasses, but among like tellurides it did worse than assuming none. Other temperatures are unchecked, and many such glasses soften or crystallise below 600 K.", "at_300_k_w_per_m_k": 0.135, "along_x_y_and_z_at_300_k_w_per_m_k": [0.136, 0.124, 0.144], "by_temperature_w_per_m_k": {"100 K": 0.124, "150 K": 0.13, "200 K": 0.132, "250 K": 0.134, "300 K": 0.135, "400 K": 0.135, "500 K": 0.136, "600 K": 0.136}}, "dielectric_response": {"method": "Perturbation theory in r²SCAN+rVV10 by our DFT code, on one shifted k-point, with the ions' part from the harmonic modes at Γ. One soft mode can dominate that part in a cell.", "known_error": "These weren't checked against measurements, and defect levels in a quenched cell's gap can inflate them. In 99 chalcogenide cells the electronic constant was a median 6% above that of a method in VASP, and the static one 9%. In this cell, the program warned that the k-points may be too few for this response.", "electronic_dielectric_constant": 12.1, "static_dielectric_constant": 25.8, "mean_born_charges_e": {"Ge": 2.24, "S": -2.05, "Te": -0.52}}, "run_times": ["r²SCAN+rVV10 relaxation, perturbation theory with a field and Allen–Feldman sums in our DFT code (100 atoms): 1,027 s on 16 vCPUs (AMD EPYC)."]}